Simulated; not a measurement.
{"formula": "Fe4NiGe2", "space_group": "R-3m", "property": "optical response and colour of a metal", "method": {"name": "r²SCAN", "program": "dft", "known_error": "In our tests on 21 metals, its reflectance near 633 nm missed the measured one by 4 percentage points in the median, but by 19 to 28 in copper, TiN and AuAl₂, and in an earlier test by 38 in VN."}, "notes": ["The spectrum is that of independent particles, without local fields or spin–orbit coupling. The free electrons' damping isn't calculated, but taken as 0.1 eV. The transitions between bands are smeared by 0.1 eV, and their lifetimes, which would smooth peaks and dips, are left out.", "A reflectance is a flat surface's at normal incidence, and the colour is that of its mirror reflection in daylight. They and ε are means over polarisations. The film is free-standing and has that mean ε, and the sunlight is AM1.5G. The sphere is far smaller than the wavelength, and a value for a range is a mean over photon energy.", "These are the figures of the magnetic order that is given, and can change much with that order. The plasma energy and colour can be far off if the moments are false.", "The lowest plasmon is taken as the first energy at which ε₁ rises through zero with an ε₂ under 2, or under 5 if that zero is sharp. The strongest peak of energy loss can lie far higher. Over 8 eV ε₁ often grazes zero, so the plasmon can be many eV wide, and another zero could have counted. Its energy hasn't been tested against measurement.", "The remaining notes are on the crystal's structure and ground state.", "r²SCAN puts the magnetic metals Cr, Fe and Co too low in energy beside many of their compounds, so one that has been made can seem unstable, most of all where that element is among its competing phases.", "r²SCAN can give a metal moments that are too large, or that the real one lacks, and can choose the wrong order."], "values": {"unscreened_plasma_energy_of_free_electrons_eV": 5.72, "least_unscreened_plasma_energy_over_polarisations_eV": 4.95, "polarisation_of_plasmon_and_onset": "across c", "lowest_plasmon_eV": 19.19, "interband_onset_eV": null, "reflectance_percent": {"450 nm": 49, "550 nm": 53, "633 nm": 53, "650 nm": 55}, "permittivity_at_633_nm": {"ε1": -1.7, "ε2": 17}, "interband_ε2": {"0.5 eV": 30, "0.75 eV": 26, "1 eV": 30, "1.25 eV": 27, "1.5 eV": 24, "2 eV": 17, "3 eV": 12, "5 eV": 9.9}, "plasmonic_quality_−ε1/ε2_at_633_nm": 0.1, "colour_CIELAB": {"L*": 78, "a*": -2, "b*": 3, "C*": 4}, "sunlight_absorbed_by_an_opaque_piece_percent": 40, "daylight_through_a_10_nm_film_percent": 25, "width_of_hyperbolic_range_eV": 0.0, "absorption_of_a_small_sphere_in_water_um2_per_um3": {"400 to 700 nm": 17, "700 to 1350 nm": 5.5}, "mean_interband_ε2_from_800_to_2500_nm": 27}, "structure": {"cell": {"a": 4.041, "c": 18.087}, "sites": [["Fe", "6c", 0, 0, 0.1389], ["Fe", "6c", 0, 0, 0.4298], ["Ni", "3a", 0, 0, 0], ["Ge", "6c", 0, 0, 0.2758]], "relaxed_in": "r²SCAN", "starting_structure": "a calculated one from the Alexandria database"}, "ground_state": {"method": "r²SCAN", "program": "dft", "energy_above_hull_meV_per_atom": 66, "magnetic_order": "ferromagnetic"}, "notes_on_the_results": {"notes": ["The free electrons' plasma energy is 5.72 eV (6.1 across c and 4.9 along c). The plasmon is given for light polarised across c, where the crystal conducts best. That polarisation's ε₁ first rises through zero at 3.25 eV, but with an ε₂ of 11 that is too damped to count as a plasmon. The lowest zero that is sharp, or has little loss, is the plasmon at 19.19 eV.", "For light polarised across c, the ε₂ of the transitions between bands is already over 1 at 0.3 eV, the lowest energy that is looked at, so no onset is given. A clear window, in which it stays under 1 just above the plasmon, is looked for only where the plasmon lies under 5 eV.", "At 633 nm, by axis, ε is −2.6 + 16i across c and 0.14 + 19i along c.", "The absorption of a small sphere of it in water has no strong, clear peak between 0.5 and 5 eV, but rises to 46 μm² per μm³ by 5 eV. The sphere's plasmon needs ε₁ near −3.5 and a small ε₂.", "From 1.95 eV to 2.19 eV, ε₁ is negative for one polarisation and positive for another, and that is the widest of several such stretches. But to count as hyperbolic it has to be larger in size than ε₂ in both, and no such range is 0.05 eV wide. Within that stretch it comes nearest at 2.08 eV, where ε is −1.3 + 17i across c and 0.82 + 20i along c."]}, "run_times": {"this_property": ["r²SCAN single point with independent-particle optics (7 atoms, 1,350 k-points, 115 bands, k·p interpolation between the k-points, spin-polarised): 69 s on 16 vCPUs (AMD EPYC)."]}}